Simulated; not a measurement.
{"material": "amorphous As₂₄Se₅₃Te₂₃", "family": "selector and phase-change alloys", "design": {"base": "Se", "second": "As", "second_percent": 24, "third": "Te", "third_percent": 23, "fourth": null, "fourth_percent": 0}, "nominal_atomic_percent": {"As": 24.0, "Se": 53.0, "Te": 23.0}, "method": "One cell of this glass, which learned potentials quenched from the melt and DFT then relaxed. One cell's values scatter about the glass's. The melts were cooled under a load, which was chosen to bring six trial glasses near their measured densities. So fast a quench leaves more disorder than a real glass has, and the composition may really crystallise or unmix. VASP then calculated the cells in r²SCAN+rVV10 at one k-point, without spin. A cell counts as relaxed if no force is over 0.15 eV/Å. A learned potential proposes how the ions follow a strain or a field, and directions in which it slides are pinned. That can leave one cell's modulus a fifth too high. The moduli are Voigt's averages, an upper bound. Neighbours are counted within 0.4 Å of the sum of their covalent radii but not across four-membered rings, and their means are over the atoms. The mean bond length averages each kind of bond's median. The formation energy is from the elements' crystals and molecules, whose runs had their own cutoff and k-meshes, with no correction. The electrons' responses are plain r²SCAN's. The spectrum is of independent electrons on a finer mesh, with the empty bands raised by HSE06's shift. Tauc's line is fitted where α is 100,000 to 400,000 per cm. The index is at 1550 nm, from that spectrum alone. The index leaves out the defects' absorption, below the Tauc gap or under 0.25 eV in r²SCAN. A nearly gapless cell's index can be a fifth from the others'.", "check_against_measurements": {"summary": "Against measurements on chalcogenide films and glasses, this method's mean error, and its root-mean-square error in a change, were: density 3% low and 4% (32 cases, and 1 with no value); Young's modulus 14% low and 20% (32 cases); index 7% high and 11% (18 cases); dielectric constant κ 4% high and 24% (8 cases, and 2 with no value); Tauc gap 22% low and 29% (27 cases). Over amorphous materials of all sorts, they were 1% high and 2% for 50 bond lengths, and 1% high and 13% for 53 coordination numbers. Between like materials the Tauc gap did no better than predicting no change. There were too few cases to judge dielectric constant κ. No formation energy or thermal conductivity was compared.", "properties": {"density": {"bar": "met", "least_change_taken_as_resolved": "10%"}, "Young's modulus": {"bar": "missed, with an error in a change of 20%, against a bar of 13% and 44% for predicting no change", "least_change_taken_as_resolved": "22%"}, "refractive index": {"bar": "missed, with an error in a change of 11%, against a bar of 3.5% and 22% for predicting no change", "least_change_taken_as_resolved": "13%"}, "mean bond length": {"bar": "missed, with an error in a change of 2.7% among films, against a bar of 2% and 22% for predicting no change", "least_change_taken_as_resolved": "4%"}, "mean coordination number": {"bar": "missed, with an error in a change of 13% (15% among films), against a bar of 10% and 69% for predicting no change", "least_change_taken_as_resolved": "17%"}}, "failed": {"Tauc gap, between like materials": "an error in a change of 29%, against a bar of 9% and 24% for predicting no change"}}, "atoms_in_the_cell": {"As": 24, "Se": 53, "Te": 23}, "density_g_per_cm3": 4.81, "youngs_modulus_gpa": 18.439, "mean_coordination": 2.3, "mean_bond_length_angstrom": 2.517, "formation_energy_ev_per_atom": 0.022, "bulk_modulus_gpa": 14.032, "shear_modulus_gpa": 7.197, "failures": [], "structure_from_the_learned_potential": {"cubic_cell_side_angstrom": 14.502, "positions_angstrom": {"As": [[8.043, 7.081, 11.076], [5.686, 0.119, 6.628], [6.969, 10.704, 9.607], [12.428, 5.355, 11.99], [6.732, 5.14, 1.168], [12.139, 9.709, 2.324], [4.298, 3.862, 13.134], [13.769, 5.21, 3.876], [5.579, 13.952, 9.944], [10.6, 7.93, 8.143], [8.459, 9.753, 13.47], [6.293, 7.975, 7.164], [3.09, 1.346, 4.487], [5.47, 4.098, 4.011], [9.396, 14.078, 3.393], [10.652, 11.862, 0.212], [1.196, 11.862, 4.51], [3.016, 7.264, 6.601], [9.953, 8.664, 4.775], [3.426, 10.103, 12.788], [1.156, 7.245, 11.639], [13.765, 3.425, 8.491], [13.929, 6.776, 6.996], [5.753, 12.624, 3.892]], "Se": [[2.51, 7.971, 13.528], [0.905, 5.012, 7.716], [4.297, 9.252, 6.766], [0.919, 13.653, 6.164], [7.935, 13.368, 1.527], [10.166, 11.13, 2.454], [12.308, 10.132, 14.441], [4.473, 5.653, 11.417], [1.912, 3.739, 13.437], [1.282, 10.98, 12.105], [8.946, 1.892, 3.748], [9.501, 8.965, 11.406], [4.759, 11.631, 9.453], [10.362, 1.19, 8.88], [3.119, 11.212, 0.426], [2.383, 13.144, 2.951], [12.581, 1.777, 11.822], [12.92, 12.433, 11.348], [11.926, 13.897, 0.464], [11.543, 4.897, 2.887], [14.036, 7.579, 3.965], [1.01, 9.369, 10.418], [13.493, 12.168, 3.409], [12.961, 3.415, 13.431], [4.471, 13.094, 14.384], [6.509, 8.312, 13.633], [6.973, 2.091, 10.963], [4.158, 0.67, 8.437], [7.085, 11.59, 12.754], [0.991, 1.792, 8.258], [3.227, 6.822, 4.219], [0.557, 4.973, 1.87], [10.609, 7.714, 2.671], [10.553, 6.051, 13.342], [4.009, 3.297, 5.746], [1.055, 8.575, 7.106], [0.687, 1.839, 4.507], [3.577, 2.179, 2.315], [4.441, 5.418, 0.48], [7.321, 13.938, 8.28], [10.677, 6.756, 6.043], [4.496, 4.541, 9.353], [13.65, 7.152, 12.98], [7.391, 4.261, 13.539], [7.972, 12.886, 4.941], [9.023, 6.306, 9.0], [12.512, 2.912, 6.481], [10.417, 3.097, 7.499], [12.146, 9.95, 5.618], [4.692, 12.487, 6.034], [7.431, 7.441, 1.175], [7.655, 9.909, 7.337], [12.684, 6.985, 9.053]], "Te": [[8.637, 13.596, 12.137], [9.8, 3.736, 14.203], [7.048, 7.425, 4.625], [2.127, 0.067, 11.536], [2.968, 0.651, 14.179], [6.307, 1.832, 2.876], [13.917, 14.131, 9.575], [10.233, 11.917, 8.612], [0.596, 8.096, 1.678], [11.462, 12.324, 6.162], [12.335, 10.572, 9.762], [7.617, 4.767, 5.374], [11.833, 2.323, 2.695], [0.201, 2.372, 2.043], [1.658, 2.747, 10.986], [6.083, 10.088, 3.18], [6.867, 3.684, 9.034], [14.362, 13.398, 1.346], [7.681, 0.7, 14.29], [1.193, 12.387, 8.364], [5.834, 8.491, 10.428], [9.921, 2.133, 11.269], [3.311, 8.991, 2.841]]}}, "structure_relaxed_by_dft": {"cubic_cell_side_angstrom": 14.548, "positions_angstrom": {"As": [[7.902, 7.127, 11.043], [5.949, 0.153, 6.586], [6.851, 10.65, 9.458], [12.96, 5.381, 11.966], [7.31, 5.187, 1.118], [11.996, 9.971, 2.493], [4.629, 3.864, 13.46], [13.902, 5.458, 3.791], [5.705, 13.897, 9.87], [10.215, 8.214, 8.102], [8.456, 9.852, 13.393], [5.975, 8.061, 6.956], [2.957, 0.996, 4.133], [5.389, 3.882, 3.999], [9.34, 13.947, 3.309], [10.462, 11.93, 0.281], [0.546, 12.109, 4.77], [2.595, 7.413, 6.747], [9.818, 8.778, 4.838], [3.403, 10.265, 12.583], [1.626, 6.851, 11.868], [13.787, 3.506, 8.714], [13.556, 6.854, 7.315], [5.57, 12.79, 3.693]], "Se": [[3.141, 7.962, 13.396], [0.645, 5.48, 8.43], [3.913, 9.396, 6.742], [0.712, 13.978, 6.362], [7.89, 13.416, 1.389], [9.802, 11.095, 2.472], [12.315, 10.334, 0.138], [4.797, 5.426, 11.593], [2.2, 3.779, 13.702], [1.271, 10.434, 11.462], [8.886, 1.742, 3.912], [9.454, 8.945, 11.324], [4.688, 11.703, 9.331], [10.869, 0.887, 8.768], [2.681, 11.269, 0.122], [1.957, 12.756, 2.988], [13.028, 1.565, 12.274], [13.206, 12.939, 11.861], [11.563, 14.084, 0.755], [11.663, 5.007, 2.854], [14.043, 7.89, 3.215], [1.589, 8.536, 10.128], [13.044, 12.761, 3.621], [13.298, 3.507, 13.561], [4.22, 13.064, 14.494], [6.634, 8.325, 13.762], [7.655, 1.683, 10.946], [4.416, 0.761, 8.372], [6.999, 11.601, 12.627], [1.182, 2.156, 8.425], [3.004, 6.855, 4.392], [0.664, 4.829, 1.917], [10.74, 7.803, 2.814], [10.828, 6.015, 12.87], [3.983, 2.727, 5.609], [0.553, 8.677, 6.754], [0.619, 1.72, 4.302], [3.626, 2.09, 2.055], [4.897, 5.398, 0.743], [7.467, 13.725, 8.236], [10.452, 6.844, 6.108], [4.814, 3.771, 9.878], [14.074, 7.26, 13.027], [7.784, 4.424, 13.46], [7.742, 12.764, 4.759], [8.859, 6.408, 8.946], [12.725, 3.235, 6.56], [10.605, 2.876, 7.513], [11.888, 9.968, 5.745], [4.532, 12.843, 5.863], [7.972, 7.529, 1.034], [7.345, 9.98, 7.102], [12.366, 7.711, 9.231]], "Te": [[8.808, 13.416, 12.136], [10.196, 3.787, 14.054], [6.794, 7.355, 4.501], [2.318, 0.375, 11.438], [2.804, 0.672, 14.401], [6.507, 1.786, 2.785], [14.402, 14.403, 9.985], [10.4, 11.748, 9.093], [1.154, 8.103, 1.309], [11.287, 12.311, 6.535], [12.588, 10.86, 10.499], [7.333, 4.798, 5.511], [11.759, 2.402, 2.625], [14.531, 2.27, 1.888], [1.797, 3.122, 11.153], [5.555, 10.113, 2.969], [7.299, 3.638, 9.345], [14.071, 13.512, 1.403], [7.83, 0.671, 14.059], [1.246, 12.481, 8.408], [5.697, 8.506, 10.389], [10.36, 1.77, 11.184], [2.905, 9.232, 3.439]]}}, "run_times": ["melt and quench on a learned NEP in LAMMPS, and an anneal on PET-MAD-S 1.6, 6 runs (100 atoms): 816 to 1,873 s each on 4 vCPUs (AMD EPYC).", "r²SCAN+rVV10 relaxation in VASP, 6 runs (100 atoms): 848 to 1,778 s each on 16 vCPUs (AMD EPYC, Intel Xeon).", "a step, with no result, 4 runs: 107 to 150 s each on 16 vCPUs (AMD EPYC).", "r²SCAN+rVV10 elastic constants in VASP, with no result, 2 runs: 979 to 1,595 s each on 16 vCPUs (AMD EPYC, Intel Xeon).", "HSE06 levels in VASP, 4 runs (100 atoms): 183 to 316 s each on 16 vCPUs (AMD EPYC, Intel Xeon).", "r²SCAN optical spectrum in VASP, 4 runs (100 atoms): 618 to 1,442 s each on 16 vCPUs (AMD EPYC).", "r²SCAN+rVV10 elastic constants in VASP, 4 runs (100 atoms): 631 to 2,516 s each on 16 vCPUs (AMD EPYC, Intel Xeon)."]}